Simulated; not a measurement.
{"formula": "TlPu2F8", "space_group": "C2/m", "property": "band gap", "method": {"name": "HSE06, without phonons or spin–orbit coupling", "program": "dft", "known_error": "We have no test on such magnets, and in our tests on four magnetic dioxides of actinides HSE06 missed the measured gap by 0.3 eV on average."}, "notes": ["The least direct gap is taken within one spin.", "Spin–orbit coupling, which is left out, may narrow or close this gap.", "In our tests on 202 insulators with thallium, it took 0.15 eV off the gap in the median, and up to 1.0.", "HSE06 with spin–orbit coupling isn't set up here for magnets.", "Coordinates of k are in the reciprocal axes of the conventional cell.", "The remaining notes are on the crystal's structure and ground state.", "A partly filled 5f shell has several states in r²SCAN, and a calculation can end in one that is up to 0.1 eV per atom above the lowest, with another gap and another ranking of the magnetic orders.", "r²SCAN can give a metal moments that are too large, or that the real one lacks, and can choose the wrong order."], "caution": "The crystal's structure or ground state is in some doubt; see the notes after the results.", "values": {"band_gap_eV": 0.26, "gap_type": "indirect", "valence_top_at": "zone-boundary point k = (0, 0, 0.5)", "conduction_bottom_at": "Γ", "least_direct_gap_eV": 0.37, "least_direct_gap_at": "zone-boundary point k = (0, 0, 0.5)", "band_gap_with_spin_orbit_eV": null}, "structure": {"cell": {"a": 7.128, "b": 11.047, "c": 4.434, "beta": 98.46}, "sites": [["Tl", "2a", 0, 0, 0], ["Pu", "4h", 0, 0.3245, 0.5], ["F", "4g", 0, 0.2663, 0], ["F", "4i", 0.3956, 0, 0.2416], ["F", "8j", 0.1909, 0.1487, 0.5756]], "relaxed_in": "r²SCAN", "starting_structure": "a calculated one from the Alexandria database"}, "ground_state": {"method": "r²SCAN", "program": "dft", "energy_above_hull_meV_per_atom": 0, "band_gap_eV": 0.0, "band_gap_with_spin_orbit_eV": 0.0, "magnetic_order": "ferromagnetic", "kind_of_order_is_decided_in_this_method": false}, "notes_on_the_results": {"notes": ["Both edges belong to the majority spin.", "The remaining notes are on the crystal's structure and ground state.", "The ground state's moments on plutonium are the spins alone, without the orbital moments that spin–orbit coupling brings. The real moments on plutonium, and their order, may be quite different, or they may vanish.", "The magnetic order is undecided, since an order that lay near or below parallel spins in rougher runs has no final run on this structure.", "A distortion to a lower symmetry shifts atoms by up to 0.03 Å, which is averaged out in the structure that is given.", "The ground state's Fermi level lies about 0.1 eV above a gap of about 1.0 eV, with 1 electron between them for every 11 atoms. r²SCAN puts the filled 5f levels of plutonium too high and the empty ones too low, which can close a gap, and then makes its magnetic order unreliable. Such salts are usually insulators, so the real crystal may well have a gap."]}, "run_times": {"this_property": ["HSE06 single point with band energies, 3 runs (11 atoms, 96 k-points, spin-polarised): from 12 min (bands at 8 k-points) to 24 min (bands at 2 k-points) on 16 vCPUs, summing to 50 min.", "PBEsol+U single point, 2 runs (11 atoms, 18 k-points, spin-polarised): 17 to 35 s each on 4 vCPUs (Intel Xeon).", "PBEsol+U search for the lowest filling of the orbitals (11 atoms, 18 k-points, spin-polarised, light settings): 83 s on 4 vCPUs (Intel Xeon).", "Together these used 13 vCPU-hours."]}}